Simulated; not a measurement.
{"formula": "Rb3NaCu2P2", "space_group": "Pm", "property": "orbital make-up of the electronic states", "method": {"name": "r²SCAN+rVV10, with Löwdin's projections of the states", "program": "our DFT code", "known_error": "In our tests on 61 crystals, our DFT code and VASP agreed within 0.05 eV on a centre and 1 point on a share nine times in ten, but another choice of orbitals often changes a share by 10 to 60% of itself, and typically moves a centre by 0.1 eV, or by 0.3 for an early metal's d and 0.7 for a metal's p."}, "notes": ["Our DFT code projects the states on free atoms' orbitals, made orthogonal by Löwdin's method, and our own script averages over energy, so counts and shares are approximate.", "A shell's centre is the mean energy of the middle 80% of its filled states, over all its element's atoms, and its marks are the means around their 10% and 90% points. Its count includes its share of the bonds, so a formally empty shell has one too.", "Energies are from the valence-band top, and states are counted down to −12 eV, or −17 for Rb 4p and P 3p. A shell may have gaps between its marks, so its centre is a mean and needn't be a level. Weight in a distant band can pull a mark far out, and the centre too.", "The shares of the highest filled and the lowest empty state are means over any states that are degenerate with them. Those within 0.3 eV can differ, since a flatter band nearby can outweigh that state.", "These states are calculated without spin–orbit coupling, which would split Rb 4p.", "The remaining notes are on the crystal's structure and ground state.", "The gap in r²SCAN+rVV10 is typically 20 to 30% too narrow, by our tests."], "caution": "Some of these results are doubtful; see the notes after them.", "structure": {"cell": {"a": 6.143, "b": 5.591, "c": 6.44, "beta": 105.22}, "sites": [["Rb", "1a", 0, 0, 0], ["Rb", "1a", 0.3583, 0, 0.6818], ["Rb", "1b", 0.0974, 0.5, 0.3683], ["Na", "1b", 0.7094, 0.5, 0.6546], ["Cu", "2c", 0.5647, 0.2406, 0.2073], ["P", "1a", 0.7828, 0, 0.4509], ["P", "1b", 0.3907, 0.5, 0.9592]], "relaxed_in": "r²SCAN+rVV10", "starting_structure": "a calculated one from the Open Quantum Materials Database"}, "values": {"filled_shells": {"Rb 4p": {"electrons_per_atom": 6.0, "centre_eV": -12.16, "lower_mark_eV": -12.7, "upper_mark_eV": -11.7}, "Cu 3d": {"electrons_per_atom": 9.8, "centre_eV": -2.17, "lower_mark_eV": -3.2, "upper_mark_eV": -1.2}, "P 3p": {"electrons_per_atom": 4.6, "centre_eV": -1.69, "lower_mark_eV": -3.6, "upper_mark_eV": -0.3}}, "shares_within_0.3_eV_of_the_valence_band_top_percent": {"P 3p": 61, "Cu 3d": 26, "the rest": 13}, "shares_within_0.3_eV_of_the_conduction_band_bottom_percent": {"P 3p": 9, "Cu 3d": 2, "the rest": 88}, "shares_of_the_highest_filled_state_percent": {"P 3p": 66, "Cu 3d": 22, "the rest": 11}, "shares_of_the_lowest_empty_state_percent": {"P 3p": 10, "Cu 3d": 3, "the rest": 88}}, "ground_state": {"method": "r²SCAN+rVV10", "program": "our DFT code", "energy_above_hull_meV_per_atom": 33, "magnetic_order": "none"}, "notes_on_the_results": {"notes": ["The highest energy at which Rb 4p holds most of the states is −11.60 eV, and the next band begins 1.55 eV above that.", "The rest of the states lies in shells that aren't named, such as most elements' outer s, or in no orbital, as between the atoms. At the conduction-band bottom it is so large that the named shells are a poor description. Most metals' empty p shells aren't projected on, so their neighbours' counts and shares take in part of that weight."]}, "run_times": {"this_property": ["Our DFT code, r²SCAN+rVV10 single point with density of states (8 atoms, 100 k-points, 900-point k-mesh for the density of states): 32 s on 16 vCPUs (Intel Xeon)."]}}